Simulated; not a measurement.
{"material": "amorphous Pr₀.₈B₀.₂O₁.₅ on monolayer WS₂", "family": "amorphous insulators on monolayer channels", "design": {"channel": "WS2", "host": "Pr", "guest": "B", "share": 0.2, "nitrogen": 0}, "what": "one periodic stack of amorphous Pr₀.₈B₀.₂O₁.₅ and monolayer WS₂, with two interfaces", "formula": "Pr35W12B9H8O70S24", "method": "A stack is periodic, with one perfect trigonal prismatic sheet of 12 formula units between the two faces of a film of the insulator. The film was melted and quenched alone by the learned potential PET-MAD, with every mass set to 25 u, and four hydrogens on each face, which extra anions balance (two H₂O in an oxide). Restraints kept it within 21 Å, the anions apart, and each hydrogen on an anion near its face. That potential, with D3's dispersion, laid the sheet on the film and set the stack's height. Then r²SCAN+rVV10 relaxed its atoms for up to about eight steps at Γ, and r²SCAN at one other k-point lined up the sheet and the film's middle by the potentials at their atoms. The insulator's edges are medians over 6 cells of the glass alone, which PET-MAD quenched and r²SCAN relaxed. They are from PBE0 with 1/ε∞ of exact exchange, in one snapshot of PET-MAD's zero-point and 300 K vibrations. The sheet is cut from the 2H crystal, as r²SCAN+rVV10 relaxes that. Its edges are the free sheet's in HSE06, each moved as spin–orbit coupling moves r²SCAN's. The code is our DFT code, but for the crystal, the spin–orbit shifts and the glass's ε∞, which are VASP's.", "check_against_measurements": {"summary": "This method failed its check, against 20 barriers for holes by photoemission on MoS₂ and WS₂ of one or more layers. A change of insulator was 1.31 eV off (root mean square), where 0.5 was allowed and predicting no change gives 1.28. The values were 1.0 eV off, and the worst, one each of TiO₂ and ZnO, 2.5 eV. Three changes of channel on silica were 0.95 eV off, against 0.57. Six conduction edges by internal photoemission were from 0.4 eV too low to 1.4 eV too high. These figures are from before hydrogen was tethered to the anions in the melt. The channel's gap, which the barrier for electrons subtracts, is unchecked, as are the density, the permittivity and the bonds.", "properties": {}}, "known_limit": "Where our DFT code holds a lanthanide's 4f shell in the core, it uses pslibrary's PAW files with an added f projector. That projector was set by agreement with VASP, so a repeat in VASP isn't wholly independent.", "caveats": ["The barriers rest on the dipoles of the film's faces, which the potential and the assumed amount of hydrogen set, and the standard errors leave that out. The potential feels no long-range field, and nothing keeps a film unpolarised. So a stack's barriers are for the film's middle, between faces whose own can differ by 2 eV. An insulator that is grown on a sheet may meet it quite differently, and its screening of the sheet's gap isn't included.", "A stack has a gap if r²SCAN gives it over 0.3 eV at its one k-point. The others are averaged in, and the mean is unsound if they are the majority.", "The learned potential treated Pr as La. DFT has Pr with its 4f shell in the core, so the edges leave out any 4f levels.", "By our own rule, a cell is partly crystallised if its cations' strongest Bragg peak is over half a perfect crystal's. Glassy ones have 0.15 to 0.4 of it, and some lie between.", "The hybrid's gaps of these glasses can miss those of real films by about 2 eV either way. Silica's is 9.9 eV against a measured 8.9 (Afanas'ev and Stesmans, 2000).", "The quick quench leaves defects in some films, such as molecules of water, or silicon with under four anions."], "this_stack": {"electron_barrier_ev": 2.864, "hole_barrier_ev": 0.513, "r2scan_gap_at_one_k_point_ev": 1.38}, "mean_of_all_stacks": {"electron_barrier_ev": 3.317, "hole_barrier_ev": 0.06, "percent_with_a_gap": 100.0}, "partly_crystallised": false, "strongest_bragg_peak_of_the_cations": 0.219, "closest_pair_across_without_hydrogen": {"atoms": "S–O", "angstrom": 2.67}, "hydrogens_on_no_anion": 0, "oxygens_with_two_or_more_hydrogens": 0, "quench_ps": 14.7, "structure_from_learned_potential": {"lattice_angstrom": [[10.97, 0.0, 0.0], [-5.485, 9.5, 0.0], [0.0, 0.0, 24.686]], "sites_fractional": [["W", 0.1802, 0.6741, 0.0546], ["S", 0.8451, 0.3398, 0.991], ["S", 0.8438, 0.3384, 0.1173], ["W", 0.3458, 0.0058, 0.0537], ["S", 0.0133, 0.674, 0.9918], ["S", 0.0128, 0.6732, 0.1175], ["W", 0.1759, 0.1712, 0.0527], ["S", 0.8461, 0.8385, 0.9905], ["S", 0.8445, 0.8393, 0.1177], ["W", 0.3451, 0.5068, 0.0527], ["S", 0.0102, 0.1724, 0.9898], ["S", 0.0121, 0.1724, 0.1172], ["W", 0.5117, 0.8391, 0.0539], ["S", 0.176, 0.5059, 0.9915], ["S", 0.1799, 0.5062, 0.1172], ["W", 0.5123, 0.3396, 0.0524], ["S", 0.178, 0.0044, 0.9912], ["S", 0.1795, 0.0074, 0.117], ["W", 0.6783, 0.6727, 0.0539], ["S", 0.3443, 0.3394, 0.9889], ["S", 0.3437, 0.3373, 0.113], ["W", 0.8459, 0.0058, 0.0539], ["S", 0.5132, 0.6735, 0.99], ["S", 0.5097, 0.6715, 0.1171], ["W", 0.6784, 0.172, 0.0538], ["S", 0.3454, 0.8388, 0.9899], ["S", 0.347, 0.8411, 0.117], ["W", 0.8444, 0.506, 0.0541], ["S", 0.5117, 0.1726, 0.9902], ["S", 0.512, 0.1732, 0.1162], ["W", 0.0116, 0.8395, 0.0547], ["S", 0.6797, 0.5074, 0.9903], ["S", 0.6752, 0.5048, 0.1165], ["W", 0.0109, 0.3378, 0.0543], ["S", 0.6791, 0.0046, 0.9907], ["S", 0.6784, 0.0058, 0.1172], ["O", 0.5461, 0.7107, 0.266], ["B", 0.0305, 0.8639, 0.7131], ["Pr", 0.0807, 0.215, 0.6488], ["Pr", 0.1106, 0.5617, 0.5913], ["O", 0.1724, 0.9428, 0.3003], ["O", 0.3728, 0.9105, 0.8204], ["O", 0.8342, 0.2955, 0.7531], ["Pr", 0.8118, 0.3483, 0.8488], ["O", 0.1806, 0.8338, 0.4463], ["O", 0.1821, 0.5823, 0.7066], ["O", 0.8606, 0.9743, 0.3771], ["B", 0.2887, 0.9122, 0.4808], ["O", 0.9807, 0.2607, 0.8137], ["Pr", 0.8261, 0.809, 0.5921], ["O", 0.9126, 0.4488, 0.5312], ["O", 0.5879, 0.3116, 0.8038], ["O", 0.5476, 0.4824, 0.7589], ["B", 0.8245, 0.5873, 0.3683], ["Pr", 0.4109, 0.259, 0.7024], ["O", 0.8585, 0.7885, 0.2855], ["O", 0.4566, 0.1491, 0.353], ["O", 0.678, 0.3876, 0.6703], ["O", 0.411, 0.9041, 0.475], ["B", 0.9104, 0.2287, 0.7645], ["O", 0.9144, 0.1761, 0.2728], ["Pr", 0.0496, 0.6745, 0.2724], ["O", 0.9674, 0.846, 0.7634], ["O", 0.7332, 0.9985, 0.6275], ["Pr", 0.5967, 0.117, 0.4169], ["O", 0.2476, 0.4468, 0.6073], ["O", 0.04, 0.7432, 0.5748], ["O", 0.621, 0.7818, 0.5452], ["Pr", 0.9497, 0.539, 0.7155], ["O", 0.8574, 0.5319, 0.8948], ["O", 0.7195, 0.8421, 0.8343], ["O", 0.4367, 0.6916, 0.7711], ["O", 0.795, 0.6356, 0.6675], ["Pr", 0.2206, 0.4869, 0.7978], ["O", 0.2592, 0.2862, 0.8482], ["Pr", 0.697, 0.178, 0.6719], ["O", 0.7311, 0.6043, 0.5311], ["Pr", 0.3045, 0.2144, 0.3051], ["O", 0.3484, 0.7623, 0.6187], ["O", 0.7911, 0.2193, 0.3634], ["Pr", 0.3916, 0.9406, 0.2925], ["O", 0.644, 0.1685, 0.577], ["O", 0.4509, 0.4387, 0.3327], ["O", 0.1658, 0.1438, 0.3988], ["O", 0.3251, 0.6121, 0.8785], ["B", 0.029, 0.3082, 0.2729], ["O", 0.9916, 0.0817, 0.5672], ["O", 0.6063, 0.9451, 0.7113], ["O", 0.6151, 0.1091, 0.8778], ["Pr", 0.3337, 0.7031, 0.4104], ["Pr", 0.2213, 0.9494, 0.6167], ["O", 0.4317, 0.0559, 0.6762], ["O", 0.8183, 0.5158, 0.2287], ["O", 0.1491, 0.3301, 0.3003], ["B", 0.6617, 0.9069, 0.6694], ["O", 0.6125, 0.0483, 0.2582], ["O", 0.1193, 0.9748, 0.8683], ["Pr", 0.3877, 0.5816, 0.6756], ["O", 0.2379, 0.3346, 0.7251], ["Pr", 0.7044, 0.7354, 0.7581], ["Pr", 0.724, 0.8367, 0.4528], ["O", 0.2535, 0.693, 0.3268], ["Pr", 0.5266, 0.924, 0.5595], ["O", 0.27, 0.1755, 0.6251], ["Pr", 0.5362, 0.4319, 0.4141], ["O", 0.0395, 0.5597, 0.805], ["Pr", 0.3503, 0.8511, 0.7308], ["O", 0.1097, 0.7994, 0.7033], ["O", 0.0191, 0.9453, 0.6736], ["O", 0.3763, 0.4091, 0.2288], ["O", 0.6444, 0.7745, 0.6671], ["O", 0.0205, 0.4249, 0.257], ["O", 0.2463, 0.7495, 0.226], ["O", 0.6493, 0.33, 0.4609], ["O", 0.1241, 0.471, 0.4174], ["B", 0.1405, 0.4438, 0.4696], ["Pr", 0.6214, 0.359, 0.548], ["Pr", 0.9396, 0.6511, 0.4863], ["O", 0.9173, 0.1363, 0.7299], ["Pr", 0.1614, 0.1278, 0.4997], ["Pr", 0.7475, 0.2808, 0.2786], ["Pr", 0.4344, 0.5434, 0.5367], ["O", 0.5518, 0.4917, 0.634], ["O", 0.7784, 0.5456, 0.7873], ["Pr", 0.3037, 0.5793, 0.256], ["O", 0.2905, 0.0004, 0.5212], ["Pr", 0.8693, 0.2149, 0.5418], ["O", 0.9525, 0.8884, 0.4785], ["Pr", 0.0784, 0.1021, 0.7922], ["B", 0.6359, 0.4457, 0.784], ["O", 0.2235, 0.5556, 0.5041], ["Pr", 0.0302, 0.8995, 0.3775], ["Pr", 0.6191, 0.5469, 0.2642], ["O", 0.5163, 0.2611, 0.2481], ["O", 0.7191, 0.041, 0.4837], ["O", 0.7317, 0.478, 0.3367], ["O", 0.9672, 0.645, 0.3672], ["Pr", 0.7137, 0.9328, 0.2991], ["Pr", 0.9902, 0.7135, 0.849], ["O", 0.4085, 0.3413, 0.5027], ["O", 0.2787, 0.0959, 0.7698], ["O", 0.0817, 0.3033, 0.485], ["B", 0.6751, 0.5107, 0.6577], ["O", 0.4935, 0.6224, 0.4457], ["Pr", 0.5233, 0.8366, 0.859], ["O", 0.9404, 0.3382, 0.6351], ["O", 0.7731, 0.6481, 0.4053], ["O", 0.534, 0.8995, 0.3656], ["Pr", 0.3874, 0.1159, 0.8492], ["Pr", 0.0005, 0.229, 0.3822], ["H", 0.3624, 0.3722, 0.1925], ["H", 0.5051, 0.2498, 0.2094], ["H", 0.828, 0.5052, 0.1905], ["H", 0.9192, 0.8486, 0.2572], ["H", 0.1028, 0.9977, 0.9044], ["H", 0.6307, 0.1085, 0.9163], ["H", 0.2815, 0.577, 0.9133], ["H", 0.2484, 0.302, 0.8859]]}, "structure_after_r2scan": {"lattice_angstrom": [[10.97, 0.0, 0.0], [-5.485, 9.5, 0.0], [0.0, 0.0, 24.686]], "sites_fractional": [["W", 0.2029, 0.6708, 0.0564], ["S", 0.8686, 0.337, 0.9907], ["S", 0.8685, 0.336, 0.1183], ["W", 0.3695, 0.0017, 0.0561], ["S", 0.0376, 0.6711, 0.9922], ["S", 0.0354, 0.6689, 0.12], ["W", 0.2009, 0.1688, 0.0541], ["S", 0.8705, 0.8363, 0.9913], ["S", 0.8672, 0.8358, 0.1186], ["W", 0.3691, 0.5038, 0.0541], ["S", 0.0344, 0.1693, 0.9906], ["S", 0.0353, 0.1696, 0.1182], ["W", 0.5351, 0.8366, 0.0548], ["S", 0.201, 0.5042, 0.9917], ["S", 0.2033, 0.5022, 0.1189], ["W", 0.5356, 0.3362, 0.0536], ["S", 0.2032, 0.0011, 0.9929], ["S", 0.2026, 0.004, 0.1193], ["W", 0.7018, 0.6698, 0.0541], ["S", 0.3679, 0.3359, 0.9901], ["S", 0.3684, 0.3353, 0.1156], ["W", 0.8686, 0.0028, 0.0546], ["S", 0.5362, 0.6708, 0.9908], ["S", 0.5351, 0.6696, 0.118], ["W", 0.7022, 0.1694, 0.0547], ["S", 0.3679, 0.8362, 0.9916], ["S", 0.3699, 0.8362, 0.1202], ["W", 0.8693, 0.5038, 0.0545], ["S", 0.5337, 0.1676, 0.9914], ["S", 0.537, 0.1711, 0.1185], ["W", 0.0355, 0.8352, 0.0561], ["S", 0.7034, 0.5037, 0.9903], ["S", 0.6998, 0.5026, 0.1172], ["W", 0.0351, 0.3362, 0.0547], ["S", 0.7017, 0.0023, 0.9909], ["S", 0.7022, 0.0031, 0.1186], ["O", 0.5424, 0.7136, 0.2739], ["B", 0.0236, 0.8672, 0.7118], ["Pr", 0.0764, 0.2265, 0.649], ["Pr", 0.1255, 0.5777, 0.5855], ["O", 0.1639, 0.9278, 0.3042], ["O", 0.3219, 0.8916, 0.8124], ["O", 0.8255, 0.2949, 0.7486], ["Pr", 0.812, 0.3701, 0.8403], ["O", 0.1603, 0.8281, 0.4518], ["O", 0.1799, 0.5982, 0.6859], ["O", 0.8611, 0.9782, 0.379], ["B", 0.2723, 0.9179, 0.4831], ["O", 0.9607, 0.2621, 0.8159], ["Pr", 0.8239, 0.8137, 0.591], ["O", 0.9393, 0.465, 0.5242], ["O", 0.5721, 0.3061, 0.7982], ["O", 0.5411, 0.485, 0.7559], ["B", 0.8113, 0.5824, 0.3729], ["Pr", 0.3926, 0.2548, 0.7035], ["O", 0.8519, 0.7812, 0.2917], ["O", 0.4675, 0.1439, 0.3464], ["O", 0.6586, 0.3817, 0.6677], ["O", 0.3988, 0.9174, 0.4765], ["B", 0.9052, 0.2345, 0.7635], ["O", 0.8971, 0.171, 0.2722], ["Pr", 0.0442, 0.6608, 0.2793], ["O", 0.9617, 0.8503, 0.7629], ["O", 0.7071, 0.9961, 0.6337], ["Pr", 0.5943, 0.1238, 0.4195], ["O", 0.2489, 0.4548, 0.6038], ["O", 0.0161, 0.7425, 0.5779], ["O", 0.6194, 0.7904, 0.5472], ["Pr", 0.9429, 0.5257, 0.702], ["O", 0.9132, 0.5703, 0.8867], ["O", 0.7516, 0.887, 0.82], ["O", 0.4157, 0.6862, 0.7647], ["O", 0.7793, 0.6312, 0.667], ["Pr", 0.2216, 0.4762, 0.8028], ["O", 0.2292, 0.278, 0.8538], ["Pr", 0.6737, 0.1737, 0.6726], ["O", 0.6982, 0.5825, 0.5368], ["Pr", 0.2979, 0.1915, 0.3141], ["O", 0.3293, 0.8095, 0.6108], ["O", 0.7897, 0.2234, 0.3672], ["Pr", 0.3856, 0.9207, 0.2952], ["O", 0.6364, 0.1759, 0.578], ["O", 0.4292, 0.4333, 0.3316], ["O", 0.1614, 0.1336, 0.3985], ["O", 0.3674, 0.6431, 0.8732], ["B", 0.0186, 0.2964, 0.2706], ["O", 0.9791, 0.0998, 0.5699], ["O", 0.5959, 0.9486, 0.721], ["O", 0.6028, 0.1116, 0.8654], ["Pr", 0.3318, 0.7124, 0.4172], ["Pr", 0.208, 0.9478, 0.6142], ["O", 0.4194, 0.0607, 0.6808], ["O", 0.813, 0.5091, 0.2344], ["O", 0.1434, 0.3026, 0.288], ["B", 0.6458, 0.9072, 0.6771], ["O", 0.603, 0.0449, 0.2576], ["O", 0.1123, 0.9638, 0.8722], ["Pr", 0.3854, 0.5672, 0.6778], ["O", 0.245, 0.3639, 0.7241], ["Pr", 0.7156, 0.7271, 0.7531], ["Pr", 0.7168, 0.8499, 0.4533], ["O", 0.2434, 0.6907, 0.3337], ["Pr", 0.5309, 0.9384, 0.5574], ["O", 0.2652, 0.1831, 0.6243], ["Pr", 0.525, 0.4469, 0.416], ["O", 0.0476, 0.5449, 0.7907], ["Pr", 0.3286, 0.8321, 0.7178], ["O", 0.0975, 0.7973, 0.7048], ["O", 0.0046, 0.9391, 0.6707], ["O", 0.4055, 0.4641, 0.2109], ["O", 0.6333, 0.7764, 0.6735], ["O", 0.0174, 0.422, 0.2658], ["O", 0.2433, 0.7278, 0.2296], ["O", 0.6284, 0.3291, 0.4635], ["O", 0.1696, 0.4636, 0.4092], ["B", 0.1525, 0.4375, 0.4634], ["Pr", 0.5675, 0.3347, 0.5499], ["Pr", 0.9104, 0.642, 0.491], ["O", 0.9288, 0.1493, 0.7307], ["Pr", 0.1428, 0.1316, 0.4999], ["Pr", 0.7229, 0.2724, 0.2857], ["Pr", 0.4395, 0.5536, 0.5376], ["O", 0.5352, 0.4886, 0.6335], ["O", 0.772, 0.5339, 0.7818], ["Pr", 0.2995, 0.5608, 0.2712], ["O", 0.2742, 0.0117, 0.5214], ["Pr", 0.8661, 0.2344, 0.5413], ["O", 0.9295, 0.8837, 0.4893], ["Pr", 0.0191, 0.0726, 0.8071], ["B", 0.627, 0.441, 0.7785], ["O", 0.2271, 0.5486, 0.4997], ["Pr", 0.0153, 0.8862, 0.3807], ["Pr", 0.6141, 0.5478, 0.2687], ["O", 0.503, 0.2811, 0.2476], ["O", 0.7095, 0.0493, 0.4848], ["O", 0.7122, 0.4736, 0.3426], ["O", 0.9528, 0.6329, 0.372], ["Pr", 0.7086, 0.9336, 0.3031], ["Pr", 0.0488, 0.7346, 0.8291], ["O", 0.3833, 0.3409, 0.4995], ["O", 0.2356, 0.1034, 0.7699], ["O", 0.0638, 0.2978, 0.4786], ["B", 0.6599, 0.5065, 0.6558], ["O", 0.4962, 0.6369, 0.4462], ["Pr", 0.5313, 0.8617, 0.8314], ["O", 0.9344, 0.3508, 0.635], ["O", 0.766, 0.6519, 0.4089], ["O", 0.5334, 0.9, 0.3701], ["Pr", 0.3626, 0.1111, 0.8401], ["Pr", 0.0016, 0.2299, 0.3772], ["H", 0.352, 0.3625, 0.2111], ["H", 0.4947, 0.2773, 0.2087], ["H", 0.8285, 0.4913, 0.1976], ["H", 0.923, 0.8479, 0.2673], ["H", 0.088, 0.9567, 0.9099], ["H", 0.6143, 0.1014, 0.9036], ["H", 0.3478, 0.6177, 0.9108], ["H", 0.2261, 0.2945, 0.892]]}, "definitions": "The barrier for holes is the channel's valence edge less the insulator's, and that for electrons is the insulator's conduction edge less the channel's. By our own rule, the glass's valence edge passes over one filled level for every 20 anions, which in oxides usually puts it 0.2 to 0.7 eV under the highest, and with nitrogen can put it further. Its conduction edge passes over up to as many empty levels that are spread over fewer than ten atoms.", "run_times": ["r²SCAN and HSE06 on the channel in our DFT code, 2 runs (3 to 12 atoms): 22 to 28 s each on 16 vCPUs (AMD EPYC, Intel Xeon).", "melt, quench and vibrations of the glass with PET-MAD, 6 runs (100 atoms): 1,497 to 2,666 s each on 4 vCPUs (AMD EPYC).", "r²SCAN relaxation of the glass in our DFT code, 6 runs (100 atoms): 175 to 558 s each on 16 vCPUs (AMD EPYC).", "levels of the glass in our DFT code, once with HSE06 and twice with dielectric-dependent PBE0, 6 runs (100 atoms): 219 to 493 s each on 16 vCPUs (AMD EPYC, Intel Xeon).", "melt and quench of the film with PET-MAD, 16 runs (122 atoms): 858 to 2,752 s each on 4 vCPUs (AMD EPYC, Intel Xeon).", "relaxation of the sheet on the film with PET-MAD and D3, 16 runs (158 atoms): 400 to 830 s each on 4 vCPUs (AMD EPYC).", "r²SCAN+rVV10 relaxation of the stack in our DFT code, 16 runs (158 atoms): 98 to 205 s each on 16 vCPUs (AMD EPYC, Intel Xeon)."]}